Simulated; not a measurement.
{"formula": "Rb2KMoF6", "space_group": "Fm-3m", "property": "Bader charges", "method": {"name": "r²SCAN+U (U = 2.7 eV on Mo), with Bader's analysis of the density", "program": "our DFT code", "known_error": "In our tests on over 100 crystals, our DFT code's and VASP's mean charges of an element differed by 0.01 e in the median, and by about 0.3 e at most, in perchlorates, where our DFT code's match a calculation with all the electrons."}, "notes": ["A Bader charge is not an oxidation state: in a salt it's usually smaller, and in an alloy it also counts how the atoms share the space.", "Our own script averages the atoms' charges, and gives any maximum of the density on a bond between two like atoms of a non-metal or metalloid to those atoms.", "The remaining notes are on the crystal's structure and ground state.", "A real form can lie above another if it is made at high pressure or temperature. DFT can also misrank two forms, as r²SCAN puts rutile above anatase, and hcp Co above bcc.", "The gap in r²SCAN+U may be too narrow, but a U on Mo or W can also open a gap in a crystal that is really a metal.", "r²SCAN+U can choose the wrong magnetic order, or give one to a crystal that really has none."], "caution": "The crystal's structure or ground state is in some doubt; see the notes after the results.", "values": {"mean_charges_e": {"Rb": 0.92, "K": 0.88, "Mo": 2.14, "F": -0.81}, "mean_basin_volumes_Å3": {"Rb": 28.1, "K": 17.3, "Mo": 12.4, "F": 16.9}}, "structure": {"cell": {"a": 9.083}, "sites": [["Rb", "8c", 0.25, 0.25, 0.25], ["K", "4a", 0, 0, 0], ["Mo", "4b", 0.5, 0.5, 0.5], ["F", "24e", 0.2735, 0, 0]], "relaxed_in": "r²SCAN+U (U = 2.7 eV on Mo)", "starting_structure": "a calculated one from the Materials Project"}, "ground_state": {"method": "r²SCAN+U", "program": "our DFT code", "energy_above_hull_meV_per_atom": 12, "magnetic_order": "ferromagnetic", "kind_of_order_is_decided_in_this_method": false}, "notes_on_the_results": {"notes": ["The remaining notes are on the crystal's structure and ground state.", "The crystal lies 12 meV per atom above another structure of this formula, one from our own calculations in space group I4/m.", "The magnetic order is undecided, since the lowest states are too close to rank with confidence.", "The gap depends on the order: in r²SCAN+U and on the same k-points, another state, with opposed spins and no net moment, has a gap that is 0.08 eV wider."]}, "run_times": {"this_property": ["Our DFT code, r²SCAN+U single point with Bader charges (10 atoms, 6×6×6 k-mesh, spin-polarised): 16 s on 4 vCPUs (AMD EPYC)."]}}